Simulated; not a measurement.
{"material": "amorphous SiO₂/largely crystalline HfO₂ with an oxide layer of Ca", "family": "dipole layers between amorphous silica and largely crystalline hafnia", "design": {"dopant": "Ca", "codopant": null, "share": 50}, "added_cations_1e14_per_cm2": {"Ca": 7.26}, "method": "Learned potentials made this structure. NEP89 quenched the two films, and PET-MAD relaxed them, and then, with every mass set to 25 u, melted the middle of the stack at 5000 K, held it at 3200 K for 4.5 ps, cooled it to 1400 K in 9 ps and then to 100 K, and relaxed it. r²SCAN at 500 eV (PAW, Γ point, dipole correction) then relaxed it for up to 12 steps, towards 0.12 eV/Å. Atoms tagged 0 stayed where the potentials put them, and those tagged 2 moved as one body. The undoped stacks' and crystalline oxides' values were calculated beforehand in the DFT code, with the same PAW files. A threshold shift is the vacuum step of a blank, which is the same stack with a layer of HfO₂, less this stack's.", "check_against_measurements": "This method missed its check: for six elements, differences between mean shifts were 0.32 V off, where 0.25 was allowed and predicting no change gives 0.44. That supports a large change's direction, and not its size. The other quantities are unchecked. No measured shift was compared for Ca.", "limits": "There is no silicon channel, gate metal or fixed charge, and the layer was put at the interface by hand. The potentials have no explicit long-range electrostatics. PET-MAD's energies favour large dipoles more than r²SCAN's do, so it probably exaggerates differences between layers. The slab's free faces can set its gap. The melt's height is fixed by an assumed volume for each oxide, which the added thickness mostly repeats.", "note": "This is one small glass. Its step scatters from glass to glass by 0.6 to 1.2 V, depending on the layer, so only the mean of many is a prediction. A state's shares are as the DFT code divides it among the atoms, and another division would give other shares.", "zero_of_the_shifts": "The blank only adds HfO₂ to HfO₂, which should shift nothing, yet its vacuum step lies 0.26 ± 0.05 V from that of the stack with no layer, for an unknown cause. So the zero of these shifts is unsure by about that much, and those from the blank were mostly more negative than the measured ones.", "threshold_shift_of_all_cells_V": {"mean": -0.842, "standard_error": 0.079, "cells": 128, "mean_from_the_stack_with_no_layer": -0.578}, "r2SCAN": {"vacuum_step_hafnia_less_silica_eV": 1.242, "slab_gap_eV": 2.891, "highest_filled_state_shares": {"Si": 0.0, "O": 0.96, "Hf": 0.04, "Ca": 0.0}, "lowest_empty_state_shares": {"Si": 0.25, "O": 0.71, "Hf": 0.0, "Ca": 0.04}, "threshold_shift_V": -2.661, "largest_force_left_eV_per_angstrom": 0.102, "dopants": {"Ca": {"effective_coordination_number": 4.75, "oxygen_bond_angstrom": 2.315, "share_of_its_oxygens_on_Si": 0.61, "share_of_its_oxygens_on_Hf": 0.61}}, "Si_O_Si_bridges": 39, "oxygens_on_one_Si": 18, "O_O_bonds": 0}, "structure_from_the_learned_potentials": {"cell_angstrom": [10.5, 10.5, 29.0], "elements": "Si O O Si Si Si Si O O Si Si O Si O O O O O O Si O O Si O O O O Si O Si O Si O O O O O O Si O O O Si O Si O Si Si O Si O Si Si O O Si O O O O O O O Si O Si O O O O O O O O O Hf Hf Hf O O O Hf O Hf O Hf O Hf Hf Hf O O O Hf O O Hf Hf O O Hf Hf O O O Hf O O Hf O O Hf O O O O O Hf Hf O O Hf O O Hf O O Hf Hf O O O O O O O O O O O Hf O O O O Ca O Ca O O Ca Ca Ca Ca O O Ca O Ca O", "tags": "0001100000110101011101100110010111110111010011111000110111100100101010101212122222122221221121121121212111221112112121221122122221112112112111221111111111111111", "positions_angstrom": [[0.76, 0.581, 6.122], [4.452, 4.374, 8.288], [8.65, 3.185, 7.011], [5.022, 2.811, 11.209], [8.901, 5.668, 10.127], [4.683, 7.5, 6.822], [5.706, 1.906, 6.215], [0.191, 9.733, 6.829], [2.17, 0.05, 5.47], [8.631, 1.666, 6.422], [7.185, 4.692, 12.649], [4.253, 7.478, 10.842], [9.533, 9.768, 7.971], [0.726, 0.258, 14.927], [4.379, 6.017, 6.209], [10.453, 2.709, 14.972], [1.183, 1.844, 7.047], [5.522, 3.123, 14.836], [8.365, 5.114, 11.548], [4.248, 0.49, 12.958], [5.341, 3.475, 5.95], [5.794, 10.164, 9.561], [2.25, 6.2, 14.911], [3.704, 10.429, 7.725], [3.813, 7.754, 8.177], [5.714, 10.452, 12.253], [10.015, 6.888, 10.22], [9.352, 4.511, 7.615], [2.787, 3.875, 6.311], [7.104, 2.94, 15.024], [4.206, 8.718, 5.831], [10.418, 10.194, 16.27], [10.349, 9.614, 9.364], [3.806, 5.601, 14.851], [4.359, 0.495, 14.576], [9.529, 0.746, 13.038], [7.197, 1.58, 5.672], [5.939, 4.007, 11.905], [3.23, 4.369, 9.363], [4.238, 2.064, 12.455], [8.646, 0.603, 7.665], [3.783, 3.854, 10.783], [1.56, 3.396, 7.259], [2.054, 3.38, 8.804], [3.216, 7.345, 9.656], [2.383, 7.794, 14.998], [0.235, 8.351, 10.352], [6.521, 0.373, 10.854], [1.852, 8.203, 10.17], [7.62, 7.162, 7.97], [9.89, 1.242, 5.429], [4.726, 0.668, 8.755], [9.006, 9.892, 12.3], [7.889, 3.755, 13.803], [8.622, 8.436, 7.967], [0.241, 1.514, 13.894], [7.554, 6.55, 9.531], [3.942, 1.475, 9.913], [6.343, 1.969, 10.68], [9.582, 4.357, 9.211], [0.354, 4.46, 6.98], [1.303, 2.017, 12.791], [4.675, 0.869, 5.495], [4.265, 4.461, 6.664], [8.036, 8.91, 13.076], [3.661, 10.243, 6.1], [2.597, 5.837, 9.504], [8.454, 5.859, 7.386], [10.38, 9.084, 11.769], [5.608, 1.663, 7.832], [3.042, 10.168, 12.342], [6.298, 7.531, 7.083], [7.86, 2.012, 18.783], [6.614, 1.56, 23.569], [2.366, 6.789, 18.806], [5.176, 1.559, 22.043], [4.342, 2.106, 16.158], [10.431, 5.054, 22.039], [6.288, 10.308, 21.756], [9.059, 5.053, 23.507], [3.762, 6.814, 21.564], [10.426, 1.558, 22.04], [7.879, 4.76, 19.183], [5.174, 8.56, 22.049], [3.76, 10.312, 21.561], [7.761, 10.307, 23.141], [9.02, 3.298, 21.556], [1.012, 5.58, 18.118], [7.764, 6.806, 23.141], [7.765, 3.303, 23.139], [2.667, 2.98, 15.423], [9.711, 6.657, 17.618], [3.803, 8.564, 23.521], [9.295, 3.201, 19.392], [4.973, 6.313, 17.25], [9.014, 6.808, 21.556], [1.244, 2.564, 16.767], [5.385, 10.233, 18.88], [1.362, 8.559, 23.568], [4.939, 5.08, 19.693], [2.511, 6.808, 23.145], [6.495, 4.976, 17.768], [6.297, 3.307, 21.748], [7.56, 1.392, 15.129], [0.895, 9.312, 17.135], [3.941, 3.342, 19.343], [1.048, 3.306, 21.748], [6.62, 5.054, 23.569], [7.827, 0.943, 17.194], [4.829, 1.535, 19.778], [0.013, 1.716, 19.923], [2.513, 3.306, 23.142], [10.074, 1.06, 17.15], [7.164, 7.091, 18.637], [1.04, 6.808, 21.755], [2.23, 3.803, 18.362], [1.038, 10.309, 21.754], [8.936, 6.707, 19.541], [2.509, 10.31, 23.145], [9.055, 8.558, 23.511], [10.078, 8.341, 19.889], [4.279, 7.147, 18.952], [3.804, 1.559, 23.517], [3.769, 3.305, 21.56], [5.499, 6.699, 15.068], [6.289, 6.809, 21.757], [1.368, 5.056, 23.568], [10.425, 8.559, 22.041], [5.18, 5.056, 22.044], [6.235, 8.404, 15.999], [5.007, 3.442, 17.617], [5.709, 0.816, 17.069], [9.011, 10.309, 21.554], [2.739, 1.276, 17.302], [4.046, 9.052, 18.01], [6.615, 8.558, 23.571], [7.562, 3.549, 16.472], [7.354, 6.095, 16.129], [1.362, 1.562, 23.57], [10.279, 3.783, 17.614], [7.837, 7.992, 17.003], [10.37, 5.157, 19.866], [3.808, 5.057, 23.513], [9.054, 1.553, 23.514], [1.303, 5.512, 16.082], [6.556, 9.916, 14.472], [5.022, 8.081, 13.717], [2.802, 3.816, 13.36], [5.329, 8.542, 20.004], [8.902, 9.591, 16.07], [9.43, 4.814, 15.693], [0.698, 10.165, 19.252], [6.246, 7.748, 11.91], [2.908, 9.557, 16.161], [7.331, 9.752, 18.208], [8.058, 10.387, 10.993], [1.942, 0.973, 10.939], [1.707, 5.795, 13.43], [2.89, 7.929, 12.76], [6.632, 6.014, 13.378]]}, "structure_after_r2SCAN": {"cell_angstrom": [10.5, 10.5, 29.0], "elements": "Si O O Si Si Si Si O O Si Si O Si O O O O O O Si O O Si O O O O Si O Si O Si O O O O O O Si O O O Si O Si O Si Si O Si O Si Si O O Si O O O O O O O Si O Si O O O O O O O O O Hf Hf Hf O O O Hf O Hf O Hf O Hf Hf Hf O O O Hf O O Hf Hf O O Hf Hf O O O Hf O O Hf O O Hf O O O O O Hf Hf O O Hf O O Hf O O Hf Hf O O O O O O O O O O O Hf O O O O Ca O Ca O O Ca Ca Ca Ca O O Ca O Ca O", "tags": "0001100000110101011101100110010111110111010011111000110111100100101010101212122222122221221121121121212111221112112121221122122221112112112111221111111111111111", "positions_angstrom": [[0.76, 0.581, 6.122], [4.452, 4.374, 8.288], [8.65, 3.185, 7.011], [5.128, 2.789, 11.227], [8.947, 5.675, 10.1], [4.683, 7.5, 6.822], [5.706, 1.906, 6.215], [0.191, 9.733, 6.829], [2.17, 0.05, 5.47], [8.631, 1.666, 6.422], [7.342, 4.601, 12.613], [4.333, 7.409, 10.803], [9.533, 9.768, 7.971], [0.888, 0.049, 14.667], [4.379, 6.017, 6.209], [10.698, 2.552, 14.817], [1.183, 1.844, 7.047], [5.787, 2.877, 14.699], [8.485, 5.108, 11.52], [4.357, 0.391, 12.862], [5.341, 3.475, 5.95], [5.821, 10.139, 9.476], [2.427, 6.028, 14.781], [3.704, 10.429, 7.725], [3.813, 7.754, 8.177], [5.81, 10.35, 12.162], [10.077, 6.873, 10.113], [9.352, 4.511, 7.615], [2.787, 3.875, 6.311], [7.369, 2.726, 14.894], [4.206, 8.718, 5.831], [10.664, 9.97, 16.047], [10.41, 9.596, 9.322], [3.974, 5.433, 14.704], [4.493, 0.312, 14.468], [9.609, 0.695, 12.883], [7.197, 1.58, 5.672], [6.082, 3.977, 11.828], [3.254, 4.329, 9.388], [4.377, 1.988, 12.438], [8.646, 0.603, 7.665], [3.872, 3.805, 10.773], [1.56, 3.396, 7.259], [2.054, 3.38, 8.804], [3.262, 7.301, 9.654], [2.53, 7.616, 14.932], [0.299, 8.317, 10.3], [6.58, 0.308, 10.773], [1.913, 8.192, 10.12], [7.62, 7.162, 7.97], [9.89, 1.242, 5.429], [4.726, 0.668, 8.755], [9.05, 9.839, 12.207], [8.092, 3.604, 13.668], [8.622, 8.436, 7.967], [0.384, 1.357, 13.734], [7.583, 6.557, 9.531], [3.906, 1.421, 9.889], [6.374, 1.904, 10.61], [9.582, 4.357, 9.211], [0.354, 4.46, 6.98], [1.413, 1.847, 12.594], [4.675, 0.869, 5.495], [4.265, 4.461, 6.664], [8.088, 8.838, 12.957], [3.661, 10.243, 6.1], [2.623, 5.803, 9.52], [8.454, 5.859, 7.386], [10.43, 9.021, 11.706], [5.608, 1.663, 7.832], [3.17, 10.059, 12.226], [6.298, 7.531, 7.083], [8.162, 1.742, 18.629], [6.998, 1.297, 23.369], [2.669, 6.532, 18.638], [5.56, 1.296, 21.843], [4.592, 1.905, 16.044], [10.815, 4.791, 21.839], [6.672, 10.045, 21.556], [9.442, 4.79, 23.307], [4.146, 6.551, 21.364], [10.81, 1.295, 21.84], [8.201, 4.504, 19.028], [5.557, 8.297, 21.849], [4.144, 10.049, 21.361], [8.145, 10.044, 22.941], [9.404, 3.036, 21.356], [1.317, 5.337, 17.962], [8.148, 6.543, 22.941], [8.148, 3.04, 22.939], [2.911, 2.744, 15.29], [9.983, 6.411, 17.421], [4.186, 8.301, 23.321], [9.604, 2.935, 19.228], [5.241, 6.062, 17.123], [9.398, 6.546, 21.357], [1.508, 2.326, 16.646], [5.68, 9.964, 18.719], [1.746, 8.296, 23.368], [5.277, 4.818, 19.52], [2.895, 6.546, 22.946], [6.792, 4.735, 17.656], [6.681, 3.044, 21.548], [7.842, 1.184, 14.956], [1.166, 9.129, 16.92], [4.238, 3.084, 19.193], [1.431, 3.043, 21.548], [7.003, 4.792, 23.369], [8.111, 0.706, 17.03], [5.15, 1.288, 19.572], [0.376, 1.473, 19.698], [2.897, 3.043, 22.942], [10.327, 0.84, 16.921], [7.469, 6.823, 18.468], [1.424, 6.545, 21.555], [2.533, 3.568, 18.188], [1.422, 10.046, 21.555], [9.251, 6.453, 19.37], [2.893, 10.047, 22.945], [9.438, 8.295, 23.312], [10.433, 8.061, 19.674], [4.573, 6.882, 18.857], [4.188, 1.296, 23.317], [4.153, 3.042, 21.36], [5.688, 6.506, 15.029], [6.673, 6.546, 21.558], [1.751, 4.793, 23.368], [10.809, 8.296, 21.841], [5.564, 4.793, 21.844], [6.498, 8.169, 15.892], [5.301, 3.198, 17.47], [5.971, 0.534, 16.849], [9.394, 10.046, 21.354], [3.014, 1.044, 17.18], [4.308, 8.788, 17.896], [6.998, 8.295, 23.371], [7.834, 3.308, 16.342], [7.597, 5.852, 15.976], [1.746, 1.299, 23.37], [10.56, 3.544, 17.454], [8.137, 7.735, 16.846], [10.701, 4.906, 19.678], [4.192, 4.794, 23.313], [9.438, 1.29, 23.314], [1.525, 5.259, 15.915], [6.628, 9.764, 14.454], [5.133, 7.939, 13.696], [2.781, 3.636, 13.266], [5.699, 8.279, 19.81], [9.169, 9.329, 15.872], [9.679, 4.626, 15.598], [1.003, 9.908, 19.061], [6.331, 7.642, 11.899], [3.205, 9.345, 16.071], [7.626, 9.509, 18.026], [8.124, 10.329, 10.87], [1.944, 0.709, 10.818], [1.86, 5.698, 13.288], [3.035, 7.829, 12.746], [6.799, 5.912, 13.341]]}, "run_times": ["melt and quench of 2 cells with the learned potential PET-MAD, 64 runs (160 atoms): 2,224 to 5,007 s each on 4 vCPUs (AMD EPYC, Intel Xeon).", "r²SCAN relaxation, 128 runs (160 atoms): 94 to 841 s each on 16 vCPUs (AMD EPYC, Intel Xeon).", "HSE06 single point, 4 runs (160 atoms): 440 to 697 s each on 16 vCPUs (AMD EPYC, Intel Xeon)."]}